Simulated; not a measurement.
{"formula": "HfRhBi", "space_group": "F-43m", "property": "second-order optical susceptibility", "method": {"name": "r²SCAN perturbation theory to third order, for the electrons at low frequency with the ions held", "program": "The DFT code, with our own scripts for the figures over directions", "known_error": "The error of these figures isn't known, since our tests against measurement counted no such run."}, "notes": ["The response has local fields but no excitons, and keeps r²SCAN's own gap, which is about 0.5 eV on its k-mesh, though a mesh can miss the band edges.", "A direction in square brackets is a lattice vector's.", "If spin–orbit coupling, which this response leaves out, makes the real gap narrower than r²SCAN's is without it, the electrons' response is probably larger, and if it closes or inverts the gap these values don't hold.", "The remaining notes are on the crystal's structure and ground state.", "The ground state's two gaps alone don't show whether spin–orbit coupling has inverted the bands.", "Without spin–orbit coupling, the gap in r²SCAN of a compound of Pb, Bi or Po can be far wider than the real one, as it is in PbTe and Bi₂Te₃."], "caution": "Some of these results are doubtful; see the notes after them.", "values": {"powder_d_pm_per_V": null, "largest_d_with_pump_and_harmonic_polarised_alike_pm_per_V": null}, "structure": {"cell": {"a": 6.379}, "sites": [["Hf", "4a", 0, 0, 0], ["Rh", "4c", 0.25, 0.25, 0.25], ["Bi", "4b", 0.5, 0.5, 0.5]], "relaxed_in": "r²SCAN", "starting_structure": "a calculated one, made by putting other elements into a structure from the Materials Project or the Crystallography Open Database and relaxing it with the learned potential PET-OMat"}, "ground_state": {"method": "r²SCAN", "program": "dft", "energy_above_hull_meV_per_atom": 0, "magnetic_order": "none"}, "notes_on_the_results": {"notes": ["This run failed a check, so its figures are only in these notes, as calculated, and aren't given as values. In r²SCAN the least direct gap is only 0.52 eV, under our limit of 0.7 eV, below which a response of third order depends strongly on the gap, and may not be converged.", "d = χ⁽²⁾/2 in pm/V, with x, y and z along a, b and c: d₁₄ = −1240, and symmetry gives the rest.", "Kurtz and Perry's root mean square over orientations, as for a powder, is 1048 pm/V. With the pump and its harmonic polarised alike, d reaches 1432 pm/V, along [111].", "The electrons' refractive index at low frequency is 4.296. Miller's ratio, the powder's d over the cube of the mean susceptibility of 17.5, is 0.197 pm/V. The run bounds its own numerical error at 4.20 pm/V in an entry of d."]}, "run_times": {"this_property": ["r²SCAN DFPT Raman tensors and χ⁽²⁾ with their ground state (3 atoms, 5×5×5 k-mesh, 14×14×14 k-mesh for the density and further k-points of its own for the field's response): 63 s on 16 vCPUs (AMD EPYC)."]}}